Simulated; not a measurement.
{"formula": "La3Ge3Si2", "space_group": "Cmcm", "property": "orbital make-up of the electronic states", "method": {"name": "r²SCAN, with Löwdin's projections of the states", "program": "our DFT code", "known_error": "In our tests on 61 crystals, our DFT code and VASP agreed within 0.05 eV on a centre and 1 point on a share nine times in ten, but another choice of orbitals often changes a share by 10 to 60% of itself, and typically moves a centre by 0.1 eV, or by 0.3 for an early metal's d and 0.7 for a metal's p."}, "notes": ["Our DFT code projects the states on free atoms' orbitals, made orthogonal by Löwdin's method, and our own script averages over energy, so counts and shares are approximate.", "A shell's centre is the mean energy of the middle 80% of its filled states, over all its element's atoms, and its marks are the means around their 10% and 90% points. Its count includes its share of the bonds, so a formally empty shell has one too.", "Energies are from the Fermi level, and states are counted down to −12 eV, or −17 for La 5d, Ge 4s, Ge 4p and Si 3p. A shell may have gaps between its marks, so its centre is a mean and needn't be a level. Weight in a distant band can pull a mark far out, and the centre too.", "Densities of states are of both spins, and are converged to about 5%, except beside narrow peaks and in dips. Those at the Fermi level are averaged over about 0.1 eV, so beside a steep edge they take in its tail.", "The rest of the states lies in shells that aren't named, such as most elements' outer s, or in no orbital, as between the atoms. Most metals' empty p shells aren't projected on, so their neighbours' counts and shares take in part of that weight.", "The d shell of La is wide enough to take in part of the neighbours' states, so its weight in the filled states and at the Fermi level can be too high.", "The f shell of La is empty in the free atom, so its count is mixed in from other states, and its weight in the filled states and at the Fermi level depends much on the projection."], "values": {"filled_shells": {"La 5d": {"electrons_per_atom": 2.2, "centre_eV": -2.31, "lower_mark_eV": -8.0, "upper_mark_eV": -0.4}, "La 4f": {"electrons_per_atom": 0.2, "centre_eV": -1.54, "lower_mark_eV": -5.6, "upper_mark_eV": -0.2}, "Ge 4s": {"electrons_per_atom": 1.3, "centre_eV": -8.69, "lower_mark_eV": -10.8, "upper_mark_eV": -3.1}, "Ge 4p": {"electrons_per_atom": 2.7, "centre_eV": -3.11, "lower_mark_eV": -7.3, "upper_mark_eV": -0.9}, "Si 3p": {"electrons_per_atom": 2.7, "centre_eV": -3.29, "lower_mark_eV": -8.2, "upper_mark_eV": -1.0}}, "states_at_the_fermi_level_per_eV_per_atom": 0.49, "mean_states_per_eV_per_atom_in_ranges_from_the_fermi_level": {"−1.5 to 0 eV": 0.51, "−0.3 to 0 eV": 0.4, "0 to 0.3 eV": 0.54, "0 to 1.5 eV": 0.6}, "shares_at_the_fermi_level_percent": {"La 5d": 41, "Ge 4p": 21, "Si 3p": 11, "La 4f": 9, "Ge 4s": 6, "the rest": 11}, "states_at_the_fermi_level_per_eV_per_atom_of_its_element": {"La 5d": 0.54, "La 4f": 0.12, "Ge 4s": 0.078, "Ge 4p": 0.28, "Si 3p": 0.21}}, "structure": {"cell": {"a": 4.246, "b": 11.307, "c": 16.133}, "sites": [["La", "4c", 0, 0.0591, 0.25], ["La", "8f", 0, 0.3539, 0.0884], ["Ge", "4c", 0, 0.7804, 0.25], ["Ge", "8f", 0, 0.075, 0.0587], ["Si", "8f", 0, 0.3539, 0.6252]], "relaxed_in": "r²SCAN", "starting_structure": "a calculated one from the Alexandria database"}, "ground_state": {"method": "r²SCAN", "program": "our DFT code", "energy_above_hull_meV_per_atom": 82, "magnetic_order": "none"}, "notes_on_the_results": {"notes": ["Within 1.5 eV of the Fermi level the density of states, per eV and atom and averaged over about 0.1 eV, is highest (0.80) at +1.30 eV. Within 1.5 eV of the Fermi level it is lowest (0.32) at −0.25 eV."]}, "run_times": {"this_property": ["Our DFT code, r²SCAN single point with density of states (16 atoms, 243 k-points, 1,156-point k-mesh for the density of states): 88 s on 16 vCPUs (AMD EPYC)."]}}